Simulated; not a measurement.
{"formula": "SnBr2", "space_group": "Pnma", "property": "a calculation that gave no result", "of": {"calculation": "a search for hops corrected by DFT", "settings": {"ion": "Sn", "by": "interstitial", "directions": 1}}, "method": {"name": "a search for hops corrected by DFT, for the crystal as relaxed in r²SCAN+rVV10", "program": "UPET 0.3.1, and the DFT code"}, "notes": ["The remaining notes are on the crystal's structure and ground state.", "The gap of a halide in r²SCAN+rVV10 is typically 25 to 35% too narrow, by our tests."], "structure": {"cell": {"a": 8.574, "b": 4.181, "c": 10.433}, "sites": [["Sn", "4c", 0.1246, 0.25, 0.1684], ["Br", "4c", 0.0118, 0.25, 0.6799], ["Br", "4c", 0.3334, 0.25, 0.4483]], "relaxed_in": "r²SCAN+rVV10", "starting_structure": "a calculated one from the Materials Project"}, "ground_state": {"method": "r²SCAN+rVV10", "program": "dft", "energy_above_hull_meV_per_atom": 0, "magnetic_order": "none"}, "notes_on_the_results": {"notes": ["No barrier is given for interstitial Sn, since DFT didn't settle the saddle in 10 steps from the learned potential's structure. The search ran in the learned potential PET-MAD, in a supercell of 48 atoms that repeats every 12.0 Å, with the crystal's lattice held. The interstitial is made by adding Sn²⁺, against a uniform background charge. As the potential relaxes it in this supercell, without DFT, the interstitial can rest in several forms. Form A is at (0.38, 0.25, 0.03), with 5 Br at 2.81 to 2.95 Å and 1 Sn at 3.13 Å. Form B, which is 0.07 eV higher, is a pair of Sn atoms 3.13 Å apart that share one Sn site. Form C, which is 0.44 eV higher, is at (0.25, 0.25, 0.97), with 5 Br at 2.81 to 3.24 Å and 1 Sn at 3.13 Å. Form D, which is 0.45 eV higher, is a pair of Sn atoms 2.90 Å apart that share one Sn site. In r²SCAN+rVV10, form A is the lowest, and form B is 0.09 eV higher. As DFT relaxed form B, an atom moved 1.1 Å, so its energy may be another form's. Energies are counted from the interstitial's lowest form, and the potential's values, in the same supercell, are in brackets. Those values, all of the potential's other figures below and the lengths of the hops come from structures that the potential relaxed and DFT didn't. The interstitial's hops calculated in r²SCAN+rVV10 are one from form A to form A, of 2.94 Å, with its saddle at 0.55 eV (0.53); one from form A to form B, in which 2 atoms move together, by 2.22 and 1.56 Å, at 0.64 eV (0.26); one from form A to form B, in which 2 atoms move together, by 1.60 and 1.11 Å, at 0.79 eV (0.17). DFT's steps broke off before they had settled the saddle at 0.79 eV, so that energy is only the last step's, and is no result. The potential's own energies, on structures that it relaxed and DFT didn't, give 0.26 eV in this supercell. Taken as they stand, DFT's give a path along b at 0.55 eV. That figure comes from a run that broke down, so it is no result. In the supercell the potential has 0.53 eV for the saddle that limits its own easiest path, and on the same structures, with no atom moved, a second potential, PET-OMat, has 0.57 eV."]}, "run_times": {"this_calculation": ["The learned potential PET-MAD, relaxations and nudged elastic bands for an interstitial's hops, then single points of the smaller cell in PET-OMat (49 atoms, at least 13 paths, minima and saddles relaxed again with 289 atoms): 15 min on 16 vCPUs (AMD EPYC).", "The learned potential PET-MAD, finite-difference Hessian to precondition DFT's steps, 5 runs (49 atoms): 26 to 34 s each on 4 vCPUs (AMD EPYC), summing to 2.5 min.", "r²SCAN+rVV10 single point, 37 runs (49 atoms, 1 k-point, charged cell): 15 to 29 s each on 4 vCPUs (AMD EPYC), summing to 12 min.", "Together these used 4.9 vCPU-hours."]}}